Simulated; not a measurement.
{"formula": "AuRh(SO4)2", "space_group": "C2/m", "property": "orbital make-up of the electronic states", "method": {"name": "r²SCAN, with Löwdin's projections of the states", "program": "our DFT code", "known_error": "In our tests on 61 crystals, our DFT code and VASP agreed within 0.05 eV on a centre and 1 point on a share nine times in ten, but another choice of orbitals often changes a share by 10 to 60% of itself, and typically moves a centre by 0.1 eV, or by 0.3 for an early metal's d and 0.7 for a metal's p."}, "notes": ["Our DFT code projects the states on free atoms' orbitals, made orthogonal by Löwdin's method, and our own script averages over energy, so counts and shares are approximate.", "A shell's centre is the mean energy of the middle 80% of its filled states, over all its element's atoms, and its marks are the means around their 10% and 90% points. Its count includes its share of the bonds, so a formally empty shell has one too.", "What a shell has below the lowest energy that is counted, as in the 2s bands of N, O and F, is left out, so its count can be short.", "Energies are from the valence-band top, and states are counted down to −12 eV. A shell may have gaps between its marks, so its centre is a mean and needn't be a level. Weight in a distant band can pull a mark far out, and the centre too.", "The shares of the highest filled and the lowest empty state are means over any states that are degenerate with them. Those within 0.3 eV can differ, since a flatter band nearby can outweigh that state.", "The rest of the states lies in shells that aren't named, such as most elements' outer s, or in no orbital, as between the atoms. Most metals' empty p shells aren't projected on, so their neighbours' counts and shares take in part of that weight.", "These states are calculated without spin–orbit coupling, which would split Au 5d.", "The remaining notes are on the crystal's structure and ground state.", "In our tests on compounds of Rh, Ir, Pd, Pt or Au with oxygen or a halogen, the gap in r²SCAN was typically 30 to 50% narrower than HSE06's, which may itself be too wide.", "With spin–orbit coupling a gap in r²SCAN is usually too narrow, so it needn't be nearer the real one than the gap without."], "values": {"filled_shells": {"Au 5d": {"electrons_per_atom": 9.6, "centre_eV": -1.18, "lower_mark_eV": -3.6, "upper_mark_eV": -0.4}, "Rh 4d": {"electrons_per_atom": 7.3, "centre_eV": -2.51, "lower_mark_eV": -7.4, "upper_mark_eV": -0.5}, "S 3p": {"electrons_per_atom": 1.2, "centre_eV": -8.0, "lower_mark_eV": -9.2, "upper_mark_eV": -4.1}, "O 2p": {"electrons_per_atom": 4.9, "centre_eV": -4.88, "lower_mark_eV": -9.1, "upper_mark_eV": -1.8}}, "shares_within_0.3_eV_of_the_valence_band_top_percent": {"Au 5d": 41, "O 2p": 27, "Rh 4d": 18, "S 3p": 1, "the rest": 14}, "shares_within_0.3_eV_of_the_conduction_band_bottom_percent": {"Rh 4d": 60, "O 2p": 18, "S 3p": 4, "the rest": 17}, "shares_of_the_highest_filled_state_percent": {"Au 5d": 35, "O 2p": 30, "Rh 4d": 24, "the rest": 11}, "shares_of_the_lowest_empty_state_percent": {"Rh 4d": 58, "O 2p": 14, "S 3p": 5, "Au 5d": 1, "the rest": 22}}, "structure": {"cell": {"a": 8.079, "b": 5.206, "c": 8.03, "beta": 98.53}, "sites": [["Au", "2a", 0, 0, 0], ["Rh", "2c", 0, 0, 0.5], ["S", "4i", 0.3324, 0, 0.3069], ["O", "4i", 0.2349, 0, 0.1384], ["O", "4i", 0.2383, 0, 0.4507], ["O", "8j", 0.0578, 0.268, 0.6831]], "relaxed_in": "r²SCAN", "starting_structure": "a calculated one from the Alexandria database"}, "ground_state": {"method": "r²SCAN", "program": "our DFT code", "energy_above_hull_meV_per_atom": 67, "magnetic_order": "none"}, "run_times": {"this_property": ["Our DFT code, r²SCAN single point with density of states (12 atoms, 144 k-points, 1,183-point k-mesh for the density of states): 18 s on 16 vCPUs (AMD EPYC)."]}}